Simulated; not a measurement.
{"formula": "TaRhP", "space_group": "P-62m", "property": "orbital make-up of the electronic states", "method": {"name": "r²SCAN, with Löwdin's projections of the states", "program": "our DFT code", "known_error": "In our tests on 61 crystals, our DFT code and VASP agreed within 0.05 eV on a centre and 1 point on a share nine times in ten, but another choice of orbitals often changes a share by 10 to 60% of itself, and typically moves a centre by 0.1 eV, or by 0.3 for an early metal's d and 0.7 for a metal's p."}, "notes": ["Our DFT code projects the states on free atoms' orbitals, made orthogonal by Löwdin's method, and our own script averages over energy, so counts and shares are approximate.", "A shell's centre is the mean energy of the middle 80% of its filled states, over all its element's atoms, and its marks are the means around their 10% and 90% points. Its count includes its share of the bonds, so a formally empty shell has one too.", "Energies are from the Fermi level, and states are counted down to −12 eV, or −17 for Ta 5d and P 3p. A shell may have gaps between its marks, so its centre is a mean and needn't be a level. Weight in a distant band can pull a mark far out, and the centre too.", "Densities of states are of both spins, and are converged to about 5%, except beside narrow peaks and in dips. Those at the Fermi level are averaged over about 0.1 eV, so beside a steep edge they take in its tail.", "The rest of the states lies in shells that aren't named, such as most elements' outer s, or in no orbital, as between the atoms. Most metals' empty p shells aren't projected on, so their neighbours' counts and shares take in part of that weight.", "These states are calculated without spin–orbit coupling, which would split Ta 5d."], "caution": "The crystal's structure or ground state is in some doubt; see the notes after the results.", "structure": {"cell": {"a": 6.239, "c": 3.791}, "sites": [["Ta", "3f", 0.4018, 0, 0], ["Rh", "3g", 0.7307, 0, 0.5], ["P", "1a", 0, 0, 0], ["P", "2d", "1/3", "2/3", 0.5]], "relaxed_in": "r²SCAN", "starting_structure": "a calculated one from the Open Quantum Materials Database"}, "values": {"filled_shells": {"Ta 5d": {"electrons_per_atom": 4.1, "centre_eV": -3.16, "lower_mark_eV": -7.9, "upper_mark_eV": -0.4}, "Rh 4d": {"electrons_per_atom": 8.2, "centre_eV": -3.62, "lower_mark_eV": -6.4, "upper_mark_eV": -1.2}, "P 3p": {"electrons_per_atom": 3.5, "centre_eV": -5.66, "lower_mark_eV": -7.7, "upper_mark_eV": -2.0}}, "states_at_the_fermi_level_per_eV_per_atom": 0.38, "mean_states_per_eV_per_atom_in_ranges_from_the_fermi_level": {"−1.5 to 0 eV": 0.6, "−0.3 to 0 eV": 0.78, "0 to 0.3 eV": 0.21, "0 to 1.5 eV": 0.49}, "shares_at_the_fermi_level_percent": {"Ta 5d": 62, "Rh 4d": 22, "P 3p": 5, "the rest": 10}, "states_at_the_fermi_level_per_eV_per_atom_of_its_element": {"Ta 5d": 0.7, "Rh 4d": 0.25, "P 3p": 0.056}}, "ground_state": {"method": "r²SCAN", "program": "our DFT code", "energy_above_hull_meV_per_atom": 46, "magnetic_order": "none"}, "notes_on_the_results": {"notes": ["Within 1.5 eV of the Fermi level the density of states, per eV and atom and averaged over about 0.1 eV, is highest (0.95) at −0.15 eV. It stays above half of that from −0.28 to −0.03 eV. Within 1.5 eV of the Fermi level it is lowest (0.20) at +0.15 eV.", "The remaining notes are on the crystal's structure and ground state.", "Another structure of this formula, one from the Materials Project in space group Pnma, lies 14 meV per atom below the crystal."]}, "run_times": {"this_property": ["Our DFT code, r²SCAN single point with density of states (9 atoms, 441 k-points, 2,448-point k-mesh for the density of states): 78 s on 4 vCPUs (Intel Xeon)."]}}